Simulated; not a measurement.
{"formula": "La3Pd5Si", "space_group": "Imma", "property": "surface energy and work function", "of": {"face": "(0 1 1)", "termination": "half a plane of Pd, with LaPd2 at 1.16 Å beneath it as cut"}, "method": {"name": "r²SCAN on a slab", "program": "dft", "known_error": "In our r²SCAN tests, work functions were 0.2 eV too low on average and up to 0.7 (37 faces of 16 crystals), and five elements' mean surface energies within 21% of measurement; compounds' are untested."}, "notes": ["The surface stress is rough: in our test on one face of a metal, it went from 0.8 to 1.9 N/m with the mesh and the thickness.", "The cut leaves half of one plane on each side, and a face that ends in a whole plane can have very different values.", "The cut breaks 24.5 La–Pd (3.05 to 3.48 Å), 10.5 Pd–Pd (3.02 to 3.07 Å), 5.3 La–La (3.77 to 3.85 Å), 3.5 La–Si (3.20 Å) and 3.5 Pd–Si (2.48 Å) bonds per nm², for the two new faces together.", "The slab is bare and stoichiometric. A learned potential (PET-OMat) chose its cut and starting positions, from which r²SCAN relaxed it. A reconstruction may have been missed, and no other thickness was tried."], "structure": {"cell": {"a": 7.476, "b": 13.204, "c": 7.683}, "sites": [["La", "4e", 0, 0.25, 0.6321], ["La", "8h", 0, 0.0489, 0.2693], ["Pd", "4c", 0.25, 0.25, 0.25], ["Pd", "16j", 0.1975, 0.1082, 0.9373], ["Si", "4e", 0, 0.25, 0.0378]], "relaxed_in": "r²SCAN", "starting_structure": "a calculated one from the Materials Project", "slab": {"atoms": 72, "thickness_A": 13.3, "surface_cell": {"a": 7.48, "b": 15.28, "gamma": 90.0}}}, "values": {"surface_energy_J_per_m2": 1.23, "work_function_eV": 3.49, "tensile_surface_stress_averaged_over_directions_N_per_m": 0.6, "outer_atoms_move_out_from_slab_middle_A": {"Pd": -0.37}}, "ground_state": {"method": "r²SCAN", "program": "dft", "energy_above_hull_meV_per_atom": 0, "magnetic_order": "none"}, "notes_on_the_results": {"notes": ["Another cut of this face gives 1.24 J/m², as the mean of its two sides."]}, "run_times": {"this_property": ["The learned potential PET-OMat, first guess at the structure, which DFT may not use (18 atoms): 7 s on 4 vCPUs (Intel Xeon).", "The learned potential PET-OMat, screening and relaxations of candidate slabs, 3 runs (at most 112 atoms): from 75 s (1 face) to 10 min (13 faces) on 16 vCPUs (AMD EPYC), summing to 13 min.", "r²SCAN relaxation in a fixed cell, 7 runs (cell with vacuum): from 43 s (36 atoms, 25 k-points, 5 steps) to 3.4 min (72 atoms, 15 k-points, 6 steps) on 16 vCPUs (AMD EPYC), summing to 12 min.", "r²SCAN single point, 12 runs: from 46 s (18 atoms, 637 k-points) to 4.8 min (36 atoms, 320 k-points) on 16 vCPUs, summing to 25 min.", "Together these used 13 vCPU-hours.", "These runs were for 7 cuts of its faces together."]}}